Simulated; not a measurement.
{"formula": "La6CoRu2Au", "space_group": "R3", "property": "optical response and colour of a metal", "method": {"name": "r²SCAN", "program": "dft", "known_error": "In our tests on 21 metals, its reflectance near 633 nm missed the measured one by 4 percentage points in the median, but by 19 to 28 in copper, TiN and AuAl₂, and in an earlier test by 38 in VN."}, "notes": ["The spectrum is that of independent particles, without local fields or spin–orbit coupling. The free electrons' damping isn't calculated, but taken as 0.1 eV. The transitions between bands are smeared by 0.1 eV, and their lifetimes, which would smooth peaks and dips, are left out.", "A reflectance is a flat surface's at normal incidence, and the colour is that of its mirror reflection in daylight. They and ε are means over polarisations. The film is free-standing and has that mean ε, and the sunlight is AM1.5G. The sphere is far smaller than the wavelength, and a value for a range is a mean over photon energy.", "r²SCAN misplaces the f levels of La, so the transitions from or to them are unreliable.", "The lowest plasmon is taken as the first energy at which ε₁ rises through zero with an ε₂ under 2, or under 5 if that zero is sharp. The strongest peak of energy loss can lie far higher. Over 8 eV ε₁ often grazes zero, so the plasmon can be many eV wide, and another zero could have counted. Its energy hasn't been tested against measurement.", "The remaining notes are on the crystal's structure and ground state.", "r²SCAN puts the magnetic metals Cr, Fe and Co too low in energy beside many of their compounds, so one that has been made can seem unstable, most of all where that element is among its competing phases."], "structure": {"cell": {"a": 7.192, "c": 19.664}, "sites": [["La", "9b", -0.0005, 0.6415, 0], ["La", "9b", 0.0019, 0.3531, 0.1736], ["Co", "3a", 0, 0, 0.595], ["Ru", "3a", 0, 0, 0.2435], ["Ru", "3a", 0, 0, 0.7527], ["Au", "3a", 0, 0, 0.0875]], "relaxed_in": "r²SCAN", "starting_structure": "a calculated one from the Alexandria database"}, "values": {"unscreened_plasma_energy_of_free_electrons_eV": 2.22, "least_unscreened_plasma_energy_over_polarisations_eV": 2.08, "polarisation_of_plasmon_and_onset": "along c", "lowest_plasmon_eV": 10.74, "interband_onset_eV": null, "reflectance_percent": {"450 nm": 55, "550 nm": 55, "633 nm": 57, "650 nm": 57}, "permittivity_at_633_nm": {"ε1": -1.1, "ε2": 23}, "interband_ε2": {"0.5 eV": 60, "0.75 eV": 37, "1 eV": 35, "1.25 eV": 32, "1.5 eV": 30, "2 eV": 23, "3 eV": 14, "5 eV": 5.7}, "plasmonic_quality_−ε1/ε2_at_633_nm": 0.05, "colour_CIELAB": {"L*": 79, "a*": 0, "b*": 0, "C*": 0}, "sunlight_absorbed_by_an_opaque_piece_percent": 42, "daylight_through_a_10_nm_film_percent": 21, "width_of_hyperbolic_range_eV": 0.0, "absorption_of_a_small_sphere_in_water_um2_per_um3": {"400 to 700 nm": 14, "700 to 1350 nm": 4.5}, "mean_interband_ε2_from_800_to_2500_nm": 37}, "ground_state": {"method": "r²SCAN", "program": "dft", "energy_above_hull_meV_per_atom": 128, "magnetic_order": "none"}, "notes_on_the_results": {"notes": ["The free electrons' plasma energy is 2.22 eV (2.1 across c and 2.5 along c). The plasmon is given for light polarised along c, where the crystal conducts best. That polarisation's ε₁ first rises through zero at 0.53 eV, but with an ε₂ of 48 that is too damped to count as a plasmon. The lowest zero that is sharp, or has little loss, is the plasmon at 10.74 eV.", "For light polarised along c, the ε₂ of the transitions between bands is already over 1 at 0.3 eV, the lowest energy that is looked at, so no onset is given. A clear window, in which it stays under 1 just above the plasmon, is looked for only where the plasmon lies under 5 eV.", "At 633 nm, by axis, ε is 0.91 + 22i across c and −5.2 + 27i along c. Depending on the polarisation, it reflects 54% across c and 62% along c, a contrast of 8 points.", "The absorption of a small sphere of it in water has no strong, clear peak between 0.5 and 5 eV, but rises to 93 μm² per μm³ by 5 eV. The sphere's plasmon needs ε₁ near −3.5 and a small ε₂.", "From 1.47 eV to 2.39 eV, ε₁ is negative for one polarisation and positive for another, and that is the widest of several such stretches. But to count as hyperbolic it has to be larger in size than ε₂ in both, and no such range is 0.05 eV wide. Within that stretch it comes nearest at 1.84 eV, where ε is 1.5 + 22i across c and −3.7 + 30i along c."]}, "run_times": {"this_property": ["r²SCAN single point with independent-particle optics (10 atoms, 6×6×6 k-mesh, 235 bands, k·p interpolation between the k-points): 3.9 min on 4 vCPUs (AMD EPYC)."]}}